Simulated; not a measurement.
{"formula": "InTaO4", "space_group": "I4_1md", "property": "elastic stiffness", "method": {"name": "r²SCAN, from the stresses under strains of about 1% with the atoms relaxed, at 0 K", "program": "dft", "known_error": "In our tests of r²SCAN on semiconductors and insulators without moments, the bulk modulus was typically 6% from the measured one (167 crystals), and the shear modulus 4%, mostly too high (57)."}, "notes": ["The constants are the independent ones, in Voigt's notation, with x along a and y in the plane of a and b.", "The first three moduli are a polycrystal's, as Hill's means of Reuss's and Voigt's bounds, and they give the sound speeds and the Debye temperature. The hydrostatic bulk modulus is a single crystal's, in the limit of zero pressure. The minimum conductivity is Cahill's estimate of what vibrations alone would carry in the same solid fully disordered, at high temperature, and isn't the crystal's.", "An elastically stable crystal can still have unstable vibrations.", "The values leave out spin–orbit coupling.", "The remaining notes are on the crystal's structure and ground state.", "In a wide-gap oxide of Ti, V, Nb, Ta, Mo or W, the gap in r²SCAN is typically 0 to 15% below the measured edge of absorption, by our tests."], "caution": "Some of these results are doubtful; see the notes after them.", "values": {"bulk_modulus_GPa": 212, "shear_modulus_GPa": 82.6, "young_modulus_GPa": 219, "poisson_ratio": 0.33, "elastically_stable": true, "elastic_constants_GPa": {"C11": 426, "C12": 28.6, "C13": 154, "C33": 395, "C44": 85.3, "C66": 25.9}, "density_g_per_cm3": 8.09, "hydrostatic_bulk_modulus_GPa": 210, "bulk_modulus_bounds_GPa": [210, 213], "shear_modulus_bounds_GPa": [65.2, 100], "universal_anisotropy_index": 2.7, "bulk_over_shear_modulus": 2.56, "young_moduli_along_x_y_z_GPa": [364, 364, 291], "linear_compressibilities_along_x_y_z_per_TPa": [1.82, 1.82, 1.11], "longitudinal_sound_speed_km_per_s": 6.31, "transverse_sound_speed_km_per_s": 3.2, "mean_sound_speed_km_per_s": 3.58, "debye_temperature_K": 462, "minimum_lattice_thermal_conductivity_W_per_m_K": 1.3}, "measured": ["Measured on InTaO4 (wolframite, P2/c): bulk modulus 179 GPa.", "Measured on TaInO4 (P2/c): bulk modulus 179 GPa (powder, X-ray diffraction under pressure)."], "structure": {"cell": {"a": 6.779, "c": 6.429}, "sites": [["In", "4a", 0, 0, 0], ["Ta", "4a", 0, 0, 0.4913], ["O", "8b", 0, 0.1941, 0.2743], ["O", "8b", 0, 0.1989, 0.7317]], "relaxed_in": "r²SCAN", "starting_structure": "a calculated one from the Alexandria database"}, "ground_state": {"method": "r²SCAN", "program": "dft", "energy_above_hull_meV_per_atom": 64, "magnetic_order": "none"}, "notes_on_the_results": {"notes": ["The crystal is so anisotropic that its polycrystal's shear modulus, and what follows from that, is only a rough guide.", "The remaining notes are on the crystal's structure and ground state.", "The crystal lies 64 meV per atom above another structure of this formula, a measured one (COD 4329321) in space group P2/c."]}, "run_times": {"this_property": ["r²SCAN relaxation in a fixed cell for the elastic constants, 2 runs (12 atoms, 5×5×5 k-mesh): 15 s (5 steps) and 27 s (6 steps) on 16 vCPUs (AMD EPYC).", "r²SCAN relaxation in a fixed cell for the elastic constants, 3 runs (12 atoms, 5×5×5 k-mesh): from 8 s (1 step) to 31 s (5 steps) on 4 vCPUs (AMD EPYC), summing to 67 s.", "Together these used 16 vCPU-minutes."]}}